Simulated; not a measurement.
{"molecule": "InCl2(OtBu)", "what": "The cross section and rate for the ionisation of (tert-butoxo)dichloroindium by electrons, with its polarisability, in the gas", "formula": "C4H9Cl2InO", "ligands": {"OtBu": "tert-butoxo"}, "about": "Each species is calculated as one molecule in vacuum, in its lowest form found. Molecules are chosen to fill series, and some have never been made.", "series": ["The ions of MCl2(OtBu), in the gas", "The ions of In(OtBu)X2, in the gas", "The ions of InCl2X, in the gas"], "method": {"structure": "The lowest form found of the neutral, a singlet, from starts that the learned potential OrbMol-v2 proposed. It was relaxed in ωB97X-D3(BJ), in PySCF.", "cross_section": "The binary-encounter-Bethe (BEB) model of Kim and Rudd (Phys. Rev. A 50, 3954), a formula with no fitted constant, on the binding and kinetic energies of Hartree–Fock orbitals from PySCF 2.15.1. Those are in def2-TZVP. The level with the largest share (93%) of the orbital that ωB97X-D3(BJ)'s ion lacks is moved to ωB97M-V's vertical ionisation energy, as is any that lies above that, and the others keep Hartree–Fock's energies, which are often too deep. The rates depend strongly on those levels, so they're rougher than the peak. It's the total over all the ions that a collision gives, but leaves out excitation followed by autoionisation. Orbitals of like energies are listed together. Atoms beyond Ne have that basis uncontracted, and SBKJC core potentials, after Huo and Kim (Chem. Phys. Lett. 319, 576). Ionisation from those cores is left out.", "on_G₀W₀'s_levels": "The same sum, on ωB97X-D3(BJ)'s orbitals in that basis, with their binding energies from PySCF's G₀W₀ (density-fitted, by analytic continuation), and with no level moved. Each estimates a band of the photoelectron spectrum, without spin–orbit coupling, though beyond about 20 eV a real band often breaks up into satellites. Levels that DFT puts deeper than 40 eV only keep DFT's energies, and are marked so. A level's make-up is Löwdin's, in the free atoms' orbitals.", "dipole_and_polarisability": "ωB97M-V without its VV10 term, in PySCF, with all electrons in x2c-TZVPPall and diffuse functions. The polarisability is the electronic part alone, from the dipole in small static fields."}, "checks_against_measurements": ["On 13 measured peak cross sections of main-group molecules (etchants, CO2 and halides of Si, Ga, Ge and Sn), BEB on Hartree–Fock's levels is off by a mean of 1.54 Å² (20.6%), and it misses the limits that were set beforehand (20% in values, 50% in their differences, and 85% of those with the right sign). Its mean signed error is -9.8%, and its largest is 3.71 Å². Its differences between related molecules are 38% off, and 10 of the 11 that are clearly not zero have the right sign. On those 13, BEB on G₀W₀'s levels is off by 22.7%, and misses the limits too. On 7 more (alcohols, oxides of nitrogen and C2H2), which are too few to judge, the two are off by 12.5% and 20.6%, or 16.1% and 19.5% with a rough value for SiMe4.", "The rates, and the cross sections away from the peak, aren't checked.", "On 240 measured photoelectron bands up to 20 eV, of 50 small closed-shell molecules with no metal (matched in order), G₀W₀ is off by a mean of 0.24 eV (1.6%) and at most 1.0 eV, which passes the limit of 3% that was set beforehand. On 58 measured first bands of closed shells, many with heavy atoms, G₀W₀ is off by a mean of 0.15 eV (1.3%) and at most 0.5 eV, which passes the limit of 3% that was set beforehand. Radicals' aren't checked.", "On 16 measured polarisabilities (of hydrides, halides, three metallocenes and OsO4), ωB97M-V is off by a mean of 0.31 Å³ (3.6%), which passes the limit of 6% that was set beforehand, as do its trends. It had no case like this one, so this counts as unchecked."], "vertical_ionisation_energy_eV": {"ωB97M-V": 10.02, "PBE0-D3(BJ)": 9.82, "r²SCAN-D4": 9.66, "B2GP-PLYP-D3(BJ)": 10.16}, "Hartree–Fock_orbitals_[binding_eV,kinetic_eV,electrons]": [[11.7, 47.3, 2], [11.9, 51.2, 2, "moved to the ionisation energy"], [12.5, 24.5, 4], [12.8, 29.4, 2], [12.9, 22.9, 2], [13.4, 27.2, 2], [13.8, 36.3, 4], [14.2, 37.5, 2], [14.3, 28.5, 2], [15.0, 26.6, 2], [15.5, 28.1, 4], [17.1, 30.8, 4], [17.5, 33.7, 2], [20.6, 42.6, 2], [25.7, 35.0, 4], [28.0, 59.8, 2], [28.5, 63.5, 4], [29.7, 122.6, 4], [29.9, 90.9, 2], [30.6, 77.7, 4], [36.2, 68.1, 2], [99.1, 89.6, 6], [146.3, 59.6, 2], [305.9, 435.9, 8], [559.1, 794.5, 2]], "BEB_cross_section_Å²": {"12 eV": 0.213, "15 eV": 1.84, "20 eV": 6.45, "30 eV": 13.2, "50 eV": 19.2, "70 eV": 20.8, "100 eV": 20.5, "200 eV": 16.7, "500 eV": 10.0, "1000 eV": 6.13}, "its_peak": {"eV": 79, "Å²": 20.9}, "BEB_rate_coefficient_for_Maxwellian_electrons_m³_per_s": {"kT = 2 eV": {"value": 2.7e-16, "with_the_methods'_highest_and_lowest_ionisation_energies": [2.6e-16, 2.9e-16]}, "kT = 3 eV": {"value": 2.8e-15, "with_the_methods'_highest_and_lowest_ionisation_energies": [2.8e-15, 2.9e-15]}, "kT = 5 eV": {"value": 2.2e-14, "with_the_methods'_highest_and_lowest_ionisation_energies": [2.2e-14, 2.2e-14]}, "kT = 10 eV": {"value": 1.3e-13, "with_the_methods'_highest_and_lowest_ionisation_energies": [1.3e-13, 1.3e-13]}}, "on_G₀W₀'s_levels": {"G₀W₀_levels_[binding_eV,kinetic_eV,electrons,make-up]": [[10.5, 53.8, 4, "54% O 2p, 24% C 2p"], [11.7, 24.9, 4, "98% Cl 3p"], [11.9, 30.5, 2, "78% Cl 3p"], [12.2, 23.1, 2, "86% Cl 3p"], [12.6, 30.1, 2, "66% Cl 3p"], [12.8, 35.1, 4, "50% C 2p, 25% H 1s"], [13.3, 37.1, 2, "32% C 2p, 22% O 2p"], [13.5, 29.0, 2, "56% C 2p, 41% H 1s"], [14.3, 28.4, 4, "52% C 2p, 30% H 1s"], [14.8, 26.3, 2, "36% Cl 3p, 26% C 2p"], [15.8, 30.3, 4, "60% C 2p, 22% H 1s"], [16.2, 34.2, 2, "46% C 2p"], [18.6, 44.3, 2, "25% C 2p, 23% C 2s"], [22.8, 35.9, 4, "46% C 2s, 32% H 1s"], [24.1, 71.4, 2, "45% In 4d, 36% Cl 3s"], [24.6, 77.8, 4, "48% In 4d, 24% Cl 3s"], [25.9, 78.7, 2, "50% In 4d, 27% C 2s"], [26.0, 121.0, 4, "100% In 4d"], [26.2, 59.7, 2, "46% Cl 3s, 46% In 4d"], [26.3, 63.5, 2, "50% In 4d, 43% Cl 3s"], [30.4, 67.8, 2, "59% O 2s"], [86.6, 89.8, 6, "100% In 4p", "DFT's"], [129.8, 60.4, 2, "99% In 4s", "DFT's"], [280.0, 435.5, 8, "99% C 1s", "DFT's"], [522.9, 793.9, 2, "100% O 1s", "DFT's"]], "BEB_cross_section_Å²": {"12 eV": 0.316, "15 eV": 2.79, "20 eV": 8.15, "30 eV": 15.7, "50 eV": 22.1, "70 eV": 23.5, "100 eV": 23.1, "200 eV": 18.6, "500 eV": 11.1, "1000 eV": 6.76}, "its_peak": {"eV": 76, "Å²": 23.6}, "BEB_rate_coefficient_for_Maxwellian_electrons_m³_per_s": {"kT = 2 eV": 3.8e-16, "kT = 3 eV": 3.8e-15, "kT = 5 eV": 2.8e-14, "kT = 10 eV": 1.6e-13}, "agreement": "Its first level, at 10.42 eV, is 4% above ωB97M-V's vertical ionisation energy. Its peak is 13% above that on Hartree–Fock's levels, and its rate at kT = 3 eV is 35% above theirs."}, "in_ωB97M-V": {"dipole_moment_D": 2.58, "mean_polarisability_Å³": 17.4}, "atoms_in_ωB97X-D3(BJ)_Å": "In 0.000 0.000 0.000; Cl -1.798 1.096 -0.905; Cl 2.074 0.905 -0.416; C 1.604 -2.916 0.553; C 0.667 -2.384 1.640; C 1.435 -1.519 2.644; C -0.040 -3.538 2.354; O -0.380 -1.608 1.036; H 2.382 -3.568 0.979; H 1.032 -3.496 -0.188; H 2.119 -2.087 0.035; H 0.742 -1.104 3.392; H 1.950 -0.686 2.135; H 2.204 -2.105 3.171; H -0.736 -3.144 3.110; H -0.618 -4.132 1.630; H 0.687 -4.197 2.852", "run_times": ["ωB97X-D3(BJ) relaxations of a neutral species, with its vibrations, and its single points in four functionals and with spin–orbit coupling, and its ions at that structure, its Hartree–Fock orbitals and its dipole in small fields, in PySCF (17 atoms): 1,297 s on 8 vCPUs (AMD EPYC).", "ωB97X-D3(BJ) single points of a neutral and its cation, with the neutral's Hartree–Fock orbitals and G0W0 levels, in PySCF (17 atoms): 194 s on 8 vCPUs (AMD EPYC)."]}